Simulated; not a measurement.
{"formula": "YMgNi", "space_group": "P-62m", "property": "relaxed structure and formation energy", "method": {"name": "r²SCAN", "program": "dft", "known_error": "On alloys and other crystals with few anions or none in our tests, it missed measured formation enthalpies by 0.05 eV per atom and volumes by 1.5% on average. Its competing phases and elements may have used any of our builds. Put on one zero, their energies agreed within 0.13 meV per atom in nine of ten, but about one magnetic run in fifty ended in another state."}, "notes": ["A learned potential took the relaxation's first steps, and DFT finished it. No distortion of lower symmetry was looked for, except any that an order of spins or orbitals brings, so the crystal may be unstable against one.", "The hull is built from a list of measured and predicted phases of these elements, in the same method. Most of those were relaxed by a learned potential and then loosely by DFT, which in a few left the potential's cell as it was.", "In our tests the cohesive energies of 22 transition metals missed by 0.4 eV per atom on average, and a compound carries its elements' errors in proportion.", "The states at the Fermi level are averaged over about 0.1 eV.", "A label such as Ni1 counts that element's sites, in the structure's order.", "The formation energy is relative to hcp Y (ferromagnetic in r²SCAN, unlike the real metal; the moments lower that metal by about 40 meV per Y atom), hcp Mg and ferromagnetic fcc Ni."], "values": {"formation_energy_eV_per_atom": -0.256, "energy_above_hull_meV_per_atom": 33, "cohesive_energy_eV_per_atom": 3.75, "band_gap_eV": 0.0, "states_at_fermi_level_per_eV_per_atom": 0.91, "unenhanced_sommerfeld_coefficient_mJ_per_K2_per_mol_of_atoms": 2.13, "density_g_per_cm3": 4.75, "volume_Å3_per_atom": 20.04, "magnetic_order": "none", "dimensions_of_bonding": 3, "is_polar": false, "nearest_neighbours_Å": {"Mg–Ni": 2.63, "Y–Ni": 2.94}, "neighbours": {"Y": "5 Ni (4 at 2.94 and 1 at 3.01 Å) and 6 Mg (2 at 3.19 and 4 at 3.27 Å)", "Mg": "4 Ni (2 at 2.63 and 2 at 2.82 Å), 2 Mg at 3.04 Å and 6 Y (2 at 3.19 and 4 at 3.27 Å)", "Ni1": "6 Mg at 2.63 Å and 3 Y at 3.01 Å", "Ni2": "3 Mg at 2.82 Å and 6 Y at 2.94 Å"}, "shortest_distances_of_other_pairs_Å": {"Y–Y": 3.8, "Ni–Ni": 3.92}, "lowest_mixture_of_other_formulas": [{"formula": "Y2Mg3Ni2", "space_group": "Cmmm", "share_of_atoms": 0.583, "formation_energy_eV_per_atom": -0.248, "structure_is_by_analogy": true}, {"formula": "Y2MgNi2", "space_group": "P4/mbm", "share_of_atoms": 0.417, "formation_energy_eV_per_atom": -0.318, "structure_is_from": "the Materials Project"}], "energy_above_that_mixture_meV_per_atom": 21}, "structure": {"cell": {"a": 7.287, "c": 3.922}, "sites": [["Y", "3f", 0.4131, 0, 0], ["Mg", "3g", 0.7587, 0, 0.5], ["Ni", "1a", 0, 0, 0], ["Ni", "2d", "1/3", "2/3", 0.5]], "relaxed_in": "r²SCAN", "before_relaxation": {"source": "a calculated one from the Alexandria database", "space_group": "P-62m", "cell": {"a": 7.309, "c": 3.94}, "sites": [["Y", "3f", 0.4124, 0, 0], ["Mg", "3g", 0.7573, 0, 0.5], ["Ni", "1a", 0, 0, 0], ["Ni", "2d", "1/3", "2/3", 0.5]]}}, "notes_on_the_results": {"notes": ["The crystal lies 33 meV per atom above another structure of this formula, one built by analogy in space group Cmcm. That structure has a formation energy of −0.289 eV per atom and 21.2 Å³ per atom, and is listed with 6 atoms in its primitive cell. On its own mesh of k-points, that structure's gap is zero in r²SCAN.", "The relaxed crystal is itself among the listed phases, one built by analogy with a form of YMgPd.", "No lower state came from starting with parallel or opposed spins."]}, "run_times": {"relaxation_and_ground_state": ["The learned potential PET-OMat, first guess at the structure, which DFT may not use (9 atoms): 9 s on 4 vCPUs (AMD EPYC).", "r²SCAN single point, 9 runs (9 atoms): from 18 s (225 k-points, light settings) to 38 s (637 k-points) on 4 vCPUs (Intel Xeon), summing to 3.9 min.", "r²SCAN single point, 2 runs (18 atoms, 5×5×5 k-mesh, spin-polarised, light settings): 6 to 13 s each on 16 vCPUs.", "r²SCAN relaxation (9 atoms, 250 k-points, 5 steps): 38 s on 4 vCPUs (Intel Xeon).", "r²SCAN relaxation (9 atoms, 637 k-points, 4 steps): 8 s on 16 vCPUs (AMD EPYC).", "r²SCAN single point with band energies (9 atoms, 360 k-points, bands at 128 k-points): 19 s on 16 vCPUs (Intel Xeon).", "Together these used 31 vCPU-minutes."]}}